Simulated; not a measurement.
{"formula": "BaCaGa4O8", "space_group": "Imm2", "property": "band gap's change with temperature", "method": {"name": "the non-adiabatic theory of Allen, Heine and Cardona, with r²SCAN's electrons and harmonic phonons from displaced atoms in a supercell, and a learned potential's thermal expansion", "program": "VASP 6.6.1, with our DFT code for the Born charges, the electronic permittivity and the expansion's effect on the gap; UPET 0.3.1 for the learned potentials; phonopy 4.13.0 to test the phonons; and our own scripts for the force constants, the longest polar waves, Fröhlich's estimate and the expansion", "known_error": "In our tests on tetrahedral group IV, III–V and II–VI semiconductors, 12 slopes near 300 K were typically 12% off measurement, mostly too gentle, and 15 zero-point shifts 40% off (most against the values in Miglio et al., arXiv:2011.12765), mostly too large in size, but other crystals may err far more: in LiH the method missed nearly all of the gap's measured fall from 0 to 300 K."}, "notes": ["Each shift, and each change of the cell, is from the static crystal, whose atoms are at rest. A band edge's shift is positive upward in energy. The edges' wave vectors are the ground state's, and a real or warm crystal may order its valleys otherwise. Excitons, spin–orbit coupling and the phonons' anharmonicity are left out.", "The thermal expansion is by the quasi-harmonic approximation to first order, in the learned potential PET-OMAD, on a structure that the potential relaxed and DFT didn't. Its strains are put on the cell that is given, and DFT gives their effect on the gap.", "Such potentials' expansions are typically 10 to 20% off measurement, and sometimes far more, and they often err on which axis expands more.", "The phonons were calculated in one supercell, of 56 atoms and with one wave vector for its electrons, and interpolated to a mesh of 14×14×14, with a correction for longer polar waves.", "A broadening of the levels by 20 meV leaves the polar phonons' part of the slope unsure by about 20%, and usually too steep.", "The interpolation has the atoms' dipoles but not their quadrupoles, which overstates the piezoelectric coupling to sound, and can steepen the gap's fall by a few hundredths of a meV/K.", "Fröhlich's binding, αħω, is what the field of the polar phonons alone would give a carrier at its band edge, and is only for comparison. Its mass is the square of the mean of √m over directions and over the edge's bands, a polar phonon's energy from the edge.", "A band edge's k is in the reciprocal vectors of the cell that is given.", "The gap at 300 K is the ground state's gap plus the shift, so it has that gap's error.", "The remaining notes are on the crystal's structure and ground state.", "The gap in r²SCAN is typically 20 to 30% too narrow, by our tests."], "caution": "Some of these results are doubtful; see the notes after them.", "structure": {"cell": {"a": 8.235, "b": 9.185, "c": 5.159}, "sites": [["Ba", "2a", 0, 0, 0], ["Ca", "2b", 0, 0.5, 0.4207], ["Ga", "8e", 0.2084, 0.3325, 0.9495], ["O", "4c", 0.1925, 0, 0.5633], ["O", "4d", 0, 0.3262, 0.0786], ["O", "8e", 0.2047, 0.3345, 0.5918]], "relaxed_in": "r²SCAN", "starting_structure": "a measured one from the Crystallography Open Database"}, "values": {"slope_at_300_K_meV_per_K": -1.14, "zero_point_shift_meV": -489, "shift_at_300_K_meV": -702, "change_from_0_to_300_K_meV": -213, "band_gap_at_300_K_in_r²SCAN_eV": 3.14, "by_vibrations_at_a_fixed_lattice": {"slope_at_300_K_meV_per_K": -1.1, "zero_point_shift_meV": -471, "shift_at_300_K_meV": -678}, "by_thermal_expansion": {"slope_at_300_K_meV_per_K": -0.04, "zero_point_shift_meV": -17, "shift_at_300_K_meV": -24}, "valence_edge_at_a_fixed_lattice": {"at": "a point near k = (0, 0.25, 0)", "slope_at_300_K_meV_per_K": 0.68, "zero_point_shift_meV": 302, "shift_at_300_K_meV": 431}, "conduction_edge_at_a_fixed_lattice": {"at": "Γ", "slope_at_300_K_meV_per_K": -0.42, "zero_point_shift_meV": -170, "shift_at_300_K_meV": -246}, "frohlich_coupling": {"hole": 6.2, "electron": 2.3}, "frohlich_binding_meV": {"hole": 302, "electron": 112}, "frohlich_mass_m_e": {"hole": 2.7, "electron": 0.37}, "mean_electronic_permittivity": 3.3, "mean_static_permittivity": 11.3, "mean_polar_phonon_meV": 49, "mean_phonon_meV": 43, "rms_displacement_along_one_axis_pm": {"O": {"0 K": 6.0, "300 K": 10.1}, "Ca": {"0 K": 4.9, "300 K": 8.8}, "Ga": {"0 K": 3.8, "300 K": 7.6}, "Ba": {"0 K": 4.0, "300 K": 10.0}}, "volume_change_in_a_learned_potential_percent": {"0 K": 0.73, "300 K": 1.27}, "axes_change_at_300_K_in_a_learned_potential_percent": {"a": 0.66, "b": 0.5, "c": 0.11}}, "ground_state": {"method": "r²SCAN", "program": "our DFT code", "energy_above_hull_meV_per_atom": 0, "band_gap_eV": 3.84, "magnetic_order": "none"}, "notes_on_the_results": {"notes": ["Relaxed again for the vibrations, in the same cell, the atoms move by up to 0.01 Å.", "A second learned potential, PET-MAD, gives its own expansion, likewise of a structure that it relaxed, which moves the gap by −19 meV at 0 K and −29 meV at 300 K, with a slope of −0.060 meV/K.", "Halving that mesh moves the shifts at 0 and 300 K by 27 and 12 meV, and the slope by 0.07 meV/K.", "A hole couples so strongly that it may well trap itself, which this theory leaves out.", "In VASP's runs for the vibrations, the gap between the wave vectors of the ground state's edges is 3.78 eV before any shift."]}, "run_times": {"this_property": ["Our DFT code, r²SCAN single point, 8 runs (14 atoms): from 9 s (45 k-points) to 27 s (256 k-points) on 4 vCPUs (AMD EPYC), summing to 2.9 min.", "Our DFT code, r²SCAN DFPT permittivity and Born charges with their ground state (14 atoms, 45 k-points, further k-points of its own for the field's response): 12 s on 16 vCPUs (AMD EPYC).", "The learned potential PET-OMAD, relaxation, and quasi-harmonic phonons in supercells (14-atom unit cell): 2.6 min on 4 vCPUs (AMD EPYC).", "Our DFT code, r²SCAN single point with band energies, 7 runs (14 atoms, 45 k-points, bands at 36 k-points): 15 to 22 s each on 4 vCPUs (AMD EPYC), summing to 2.1 min.", "The learned potential PET-MAD, relaxation, and quasi-harmonic phonons in supercells (14-atom unit cell): 2.7 min on 4 vCPUs (AMD EPYC).", "Our DFT code, r²SCAN single point with band energies, 3 runs (14 atoms, 45 k-points): from 13 s to 19 s (both of those: bands at 10 k-points) on 4 vCPUs (AMD EPYC), summing to 48 s."]}}